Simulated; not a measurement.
{"formula": "FeNi2Pt8", "space_group": "C2/m", "property": "magnetic ground state among collinear orders", "method": {"name": "r²SCAN", "program": "dft", "known_error": "On metals of V to Ni other than oxides and halides in our tests, it told rightly whether a magnet has a net moment or is an antiferromagnet in 82 of 96, made strong magnets' net moments 14% too large on average, and gave moments to 13 of 22 that have no magnetic order. Its competing phases and elements may have used any of our builds. Put on one zero, their energies agreed within 0.13 meV per atom in nine of ten, but about one magnetic run in fifty ended in another state."}, "notes": ["The moments are spins alone, and a site's is that within a sphere whose radius is about 0.4 of its atom's shortest bond.", "A label such as Pt1 counts that element's sites, in the structure's order.", "The values with spin–orbit coupling rest on a further run, with no atom moved and the spins started along c. All the others leave it out.", "Moments that are too large can reverse the polarisation's sign, as they do in iron.", "r²SCAN puts the magnetic metals Cr, Fe and Co too low in energy beside many of their compounds, so one that has been made can seem unstable, most of all where that element is among its competing phases.", "In our tests r²SCAN made most magnetic metals' net moments too large, a few by over half. A weak moment can be several times too large, and even a large one may not be real."], "caution": "Some of these results are doubtful; see the notes after them.", "structure": {"cell": {"a": 13.801, "b": 3.894, "c": 6.12, "beta": 106.28}, "sites": [["Fe", "2a", 0, 0, 0], ["Ni", "4i", 0.2757, 0, 0.3656], ["Pt", "4i", 0.0982, 0, 0.4511], ["Pt", "4i", 0.1807, 0, 0.9186], ["Pt", "4i", 0.3606, 0, 0.8091], ["Pt", "4i", 0.4538, 0, 0.2716]], "relaxed_in": "r²SCAN", "starting_structure": "a calculated one from the Alexandria database"}, "values": {"magnetic_order": "ferromagnetic", "kind_of_order_is_decided_in_this_method": true, "net_moment_μB_per_formula_unit": 8.02, "magnetisation_T": 0.59, "site_moments_μB": {"Fe": 3.5, "Ni": 1.03, "Pt1": 0.37, "Pt2": 0.31, "Pt3": 0.39, "Pt4": 0.34}, "spin_polarisation_at_fermi_level_percent": -35, "with_spin_orbit": {"sizes_of_spin_moments_μB": {"Fe": 3.48, "Ni": 0.99, "Pt": 0.32}, "net_spin_moment_μB_per_formula_unit": 7.66}, "without_it_on_the_same_k_points": {"sizes_of_spin_moments_μB": {"Fe": 3.49, "Ni": 1.02, "Pt": 0.34}, "net_spin_moment_μB_per_formula_unit": 7.92}, "list_of_orders": [{"order": "parallel spins", "energy_meV_per_magnetic_atom": 0}, {"order": "spins opposed in none of the Fe–Fe pairs at 3.89 Å, half at 6.12 Å and none at 7.17 Å", "energy_meV_per_magnetic_atom": 34}, {"order": "spins opposed in none of the Fe–Fe pairs at 3.89 Å, all at 6.12 Å and all at 7.17 Å", "energy_meV_per_magnetic_atom": 50}, {"order": "spins opposed in none of the Fe–Fe pairs at 3.89 Å, all at 6.12 Å and none at 7.17 Å", "energy_meV_per_magnetic_atom": 66}, {"order": "spins opposed in all of the Fe–Fe pairs at 3.89 Å, all at 6.12 Å and half at 7.17 Å", "energy_meV_per_magnetic_atom": 69}]}, "ground_state": {"method": "r²SCAN", "program": "dft", "energy_above_hull_meV_per_atom": 38}, "notes_on_the_results": {"notes": ["By their coarse meshes of k-points, the list's energies can be several meV off.", "The polarisation is averaged over about 0.1 eV, and is negative since it favours the minority spin.", "This is the lowest state found from nine collinear starts. The list's distances and energies, per Fe or Ni atom, are from rougher runs with fewer k-points, on the structure relaxed from parallel spins. With the two compared states relaxed and with the full k-points, the best other state of short period (spins opposed in none of the pairs at 3.89 Å, all at 6.12 Å and all at 7.17 Å) lies 49 meV per Fe or Ni atom higher. An order that turns over less often, as with two layers up and two down, or unevenly, as with one spin in four, lies closer to parallel spins, at +34 meV per Fe or Ni atom in the rougher runs, but isn't counted as the best other state. The list leaves out further states, from +77 up."]}}